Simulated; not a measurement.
{"formula": "MnIn2Se2S2", "space_group": "C2", "property": "infrared spectrum", "method": {"name": "r²SCAN+rVV10, from the harmonic vibrations at Γ and the Born charges, with those charges from Berry phases, and with the electronic permittivity in PBEsol+U (U = 3.9 eV on Mn)", "program": "dft", "known_error": "In our tests of r²SCAN on 200 measured infrared and Raman lines of 41 crystals, half of the frequencies were within 1.6% and nine in ten within 7%, soft ones worst, but no intensity was compared with a measurement; none of those tests was on a magnet."}, "notes": ["By symmetry, the optical modes are 8A + 10B, seen in both Raman and infrared spectra.", "Only a few kinds of bond are examined in naming a mode's motion, so it may also stretch others.", "The magnetic order has less symmetry than the atoms, and the modes are averaged over its domains, so any splitting that it causes is left out.", "The lines are at their harmonic, transverse frequencies. Stability away from Γ wasn't calculated. Intensities are areas, averaged over directions and for a mole of the formula as it's written. A relative one has the largest as 100. Brackets give the direction of the field that is absorbed. Only the main shares of the kinetic energy are given.", "The remaining notes are on the crystal's structure and ground state.", "Without a U, the gap in r²SCAN+rVV10 of a compound with moments on an open d shell can be several times too narrow.", "r²SCAN+rVV10 can choose the wrong magnetic order, or give one to a crystal that really has none."], "caution": "Some of these results are doubtful; see the notes after them.", "structure": {"cell": {"a": 7.992, "b": 11.298, "c": 5.648, "beta": 134.29}, "sites": [["Mn", "2a", 0, 0, 0], ["In", "2a", 0, 0.5073, 0], ["In", "2b", 0, 0.2605, 0.5], ["Se", "4c", 0.2313, 0.6422, 0.5153], ["S", "4c", 0.2381, 0.8789, 0.9806]], "relaxed_in": "r²SCAN+rVV10", "starting_structure": "a calculated one from the Open Quantum Materials Database"}, "values": {"infrared_active_lines": 18, "strongest_line_cm-1": 295, "its_intensity_km_per_mol": 422, "total_intensity_km_per_mol": 1668, "highest_polar_longitudinal_frequency_cm-1": 328, "lines": [{"frequency_cm-1": 68, "symmetry": "B (⊥ b)", "relative_intensity": 0, "raman_active": true, "kinetic_energy": "In 38%, Se 36%, Mn 16%"}, {"frequency_cm-1": 76, "symmetry": "B (⊥ b)", "relative_intensity": 0, "raman_active": true, "kinetic_energy": "In 65%, S 17%"}, {"frequency_cm-1": 81, "symmetry": "A (∥ b)", "relative_intensity": 3, "raman_active": true, "kinetic_energy": "In 33%, Se 30%, Mn 30%"}, {"frequency_cm-1": 82, "symmetry": "B (⊥ b)", "relative_intensity": 0, "raman_active": true, "kinetic_energy": "Se 44%, In 42%"}, {"frequency_cm-1": 103, "symmetry": "A (∥ b)", "relative_intensity": 10, "raman_active": true, "kinetic_energy": "In 55%, Se 39%"}, {"frequency_cm-1": 104, "symmetry": "B (⊥ b)", "relative_intensity": 4, "raman_active": true, "kinetic_energy": "S 39%, Mn 34%, In 26%"}, {"frequency_cm-1": 163, "symmetry": "A (∥ b)", "relative_intensity": 4, "raman_active": true, "kinetic_energy": "Se 41%, S 40%"}, {"frequency_cm-1": 196, "symmetry": "A (∥ b)", "relative_intensity": 0, "raman_active": true, "kinetic_energy": "Se 75%"}, {"frequency_cm-1": 199, "symmetry": "B (⊥ b)", "relative_intensity": 18, "raman_active": true, "kinetic_energy": "Mn 61%, Se 28%"}, {"frequency_cm-1": 205, "symmetry": "B (⊥ b)", "relative_intensity": 55, "raman_active": true, "kinetic_energy": "Se 56%, In 41%"}, {"frequency_cm-1": 205, "symmetry": "A (∥ b)", "relative_intensity": 29, "raman_active": true, "kinetic_energy": "Se 77%, In 16%"}, {"frequency_cm-1": 217, "symmetry": "B (⊥ b)", "relative_intensity": 36, "raman_active": true, "kinetic_energy": "Se 56%, In 42%"}, {"frequency_cm-1": 238, "symmetry": "A (∥ b)", "relative_intensity": 14, "raman_active": true, "kinetic_energy": "S 46%, Mn 29%, In 20%"}, {"frequency_cm-1": 244, "symmetry": "B (⊥ b)", "relative_intensity": 5, "raman_active": true, "kinetic_energy": "S 47%, Mn 28%, In 23%"}, {"frequency_cm-1": 295, "symmetry": "B (⊥ b)", "relative_intensity": 100, "raman_active": true, "kinetic_energy": "S 74%, Mn 16%", "motion": "stretches Mn–S and In–S"}, {"frequency_cm-1": 297, "symmetry": "A (∥ b)", "relative_intensity": 68, "raman_active": true, "kinetic_energy": "S 89%", "motion": "stretches In–S"}, {"frequency_cm-1": 302, "symmetry": "B (⊥ b)", "relative_intensity": 40, "raman_active": true, "kinetic_energy": "S 84%", "motion": "stretches In–S"}, {"frequency_cm-1": 311, "symmetry": "A (∥ b)", "relative_intensity": 8, "raman_active": true, "kinetic_energy": "S 89%", "motion": "stretches In–S"}]}, "ground_state": {"method": "r²SCAN+rVV10", "program": "dft", "energy_above_hull_meV_per_atom": 37, "magnetic_order": "antiferromagnetic"}, "notes_on_the_results": {"notes": ["Those differ slightly, which adds to the error of any difference between the runs, and can by itself fail a check.", "HSE06 gave no electronic permittivity. The response to a field didn't converge with the k-points of our usual mesh, and no finer one was run. So PBEsol stood in for HSE06, with a U of 3.9 eV on Mn. In our tests PBEsol+U's value was 8 to 34% above HSE06's in seven magnets, and 81% in one with a narrow gap, so it doesn't compare well with another crystal's in HSE06.", "The Born charges, as means over directions and each element's atoms, are 1.86 for Mn, 2.82 for In, −1.72 for Se and −2.03 for S. A line's dipole needn't follow from the mean Born charges, since their principal values run from −2.21 to −0.89 for Se and from −2.54 to −1.20 for S."]}, "run_times": {"this_property": ["r²SCAN+rVV10 finite-difference Γ-point phonons with their ground state (14 atoms, 60 k-points, spin-polarised): 11 min on 16 vCPUs (AMD EPYC).", "r²SCAN+rVV10 single point with Berry-phase polarisation, 43 runs (14 atoms, 75 k-points, spin-polarised): 17 to 34 s each on 16 vCPUs (AMD EPYC), summing to 19 min.", "HSE06 single point (14 atoms, 12 k-points, spin-polarised): 32 s on 16 vCPUs (AMD EPYC).", "HSE06 DFPT permittivity and Born charges with their ground state (14 atoms, 12 k-points, spin-polarised): 24 min on 32 vCPUs (AMD EPYC).", "PBEsol+U single point (14 atoms, 32 k-points, spin-polarised): 25 s on 4 vCPUs (AMD EPYC).", "PBEsol+U single point (14 atoms, 120 k-points, spin-polarised): 23 s on 16 vCPUs (AMD EPYC).", "PBEsol+U single point with band energies, 2 runs (14 atoms, 120 k-points, spin-polarised): 23 s (bands at 15 k-points) and 40 s (bands at 110 k-points) on 16 vCPUs (AMD EPYC).", "PBEsol+U DFPT permittivity and Born charges with their ground state (14 atoms, 12 k-points, spin-polarised): 91 s on 16 vCPUs (AMD EPYC).", "PBEsol+U DFPT permittivity and Born charges with their ground state (14 atoms, 72 k-points, further k-points of its own for the field's response, spin-polarised): 3.0 min on 16 vCPUs (AMD EPYC).", "Together these used 23 vCPU-hours."]}}